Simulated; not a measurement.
{"conductor": "Mo (bcc)", "grain_boundary": "asymmetric 61.9° boundary (1 -5 5)/(-7 -1 1) (Σ17)", "guest": "C", "series": ["One C atom in each repeat of the asymmetric 61.9° boundary (1 -5 5)/(-7 -1 1) (Σ17) of Mo (bcc)"], "method_of_the_energies": "Plane-wave PAW DFT in our DFT code, at 0 K, without vibrations or spin–orbit coupling. The periodic cell has 276 atoms, and two boundaries about 15 Å apart, which an inversion makes alike. r²SCAN relaxed its atoms (to 0.015 eV/Å, on a coarser mesh, and without the program's test for saddles) and its third vector. The energies are single points on a mesh of 14 k-points in the whole zone, in a single layer along the normal, with a Gaussian smearing of 0.15 eV extrapolated to none, and with the search for lower electronic states on. Those in PBEsol and RPBE are on r²SCAN's structures, scaled evenly to each method's own bulk volume. The plane waves fade out smoothly around 540 eV in r²SCAN, 510 eV in PBEsol and 510 eV in RPBE. The segregation energy is the cost of moving the guest to the boundary from the perfect crystal, so a negative one favours the boundary. In the perfect crystal the guest has the lowest of 2 forms that r²SCAN relaxed, in holes that a learned potential proposed or in an atom's place. That cell is fixed, and has 144 sites and 64 k-points. Any of the host's atoms that are gained or lost count at the bulk's energy. The clean boundary has the same cutoffs and k-points.", "method_of_the_resistance": "Landauer transmission at zero bias between two semi-infinite perfect crystals, from plane-wave PAW DFT in our DFT code, in r²SCAN, PBEsol and LAK (the meta-GGA of Lebeda, Aschebrock and Kümmel), all on one structure. The junction's potential comes from a slab of 411 atoms, with about 15 Å or more of each crystal, k-points that span 38 Å or more, a Gaussian smearing of 0.1 eV and no search for lower electronic states. Each crystal's potential comes from a bulk run of its own. The plane waves fade out smoothly around 540 eV in r²SCAN, 510 eV in PBEsol and 570 eV in LAK. The conductance per area, G, is averaged over the electrons' energies at 300 K, with the atoms at rest, and is summed over 38 inequivalent k-points in r²SCAN, on a fixed mesh of 12×6. With G₁ and G₂ the perfect crystals' ballistic conductances, the specific resistance is 1/G − (1/G₁ + 1/G₂)/2, a formula that takes the arriving electrons' directions to be randomised. 1 fΩ m² is 10⁻¹⁵ Ω m². The junction is one boundary of the periodic cell, cut midway to the next on each side, and not relaxed again. The program's second, refined self-consistent run was left out.", "structure_found_by": "The clean boundary is the lowest that r²SCAN relaxed after a search on learned potentials. The learned potential PET-MAD relaxed one C atom in each of 236 of the boundary's holes, which gave 64 unlike sites that lie within 4 Å of its plane and beside a disturbed atom. This series takes that potential's three lowest, and others spread evenly over its ranks. This one was number 7 from the lowest, and r²SCAN relaxed it, with no annealing. The guests repeat with the cell.", "tests": "For three lone O and C atoms at such boundaries in Ru and Cu, finer meshes at the boundary changed the segregation energy by at most 0.025 eV (2.5%). A finer sum over k-points, with 15 Å of each crystal in place of 11, changed the added resistance by at most 3% of itself. Thicker grains weren't tested with a guest. Without one, grains about 1.7 times as thick changed the resistance by 7% in MoSi2, by 4% in Cu and by under 2% in seven other conductors. On 15 ordered grain boundaries in 11 conductors, 25 Å of each crystal in the slab changed the resistance by at most 0.5%. As a second code, SIESTA with TBtrans repeated 21 of our smaller general boundaries and faults in PBEsol, on the same structures and by the same formula. Of those, 9 had guests, and all were drawn at random. Our DFT code's whole resistance differed from SIESTA's by a median 0.9%, and by at most 19%.", "lab_check": "We found no usable measurement of what a known amount of an impurity adds to a boundary's resistance. On elemental metals' clean boundaries this method missed its lab check, as in earlier studies, since real polycrystals resisted up to several times as much. These energies haven't been compared with measurements.", "geometry": {"chosen": "At random, from the boundaries with unlike planes on the two sides that fit a small periodic cell, are turned by over 15° and lie over 10° from a symmetric one, leaving out those near Σ3 to Σ11. It stands for a general boundary, but isn't a draw from a real film's.", "lower grain": {"plane": "(1 -5 5)", "along_x": "[0 -1 -1]"}, "upper grain": {"plane": "(-7 -1 1)", "along_x": "[0 -1 -1]"}, "disorientation_deg": 61.9, "that_smallest_equivalent_rotation's_axis_from_the_boundary's_normal_deg": 37, "sigma": 17, "largest_strain_of_either_grain_in_the_plane_percent": 0.0, "r²SCAN_lattice_constants_A": [3.151, 3.151, 3.151]}, "guests_per_nm2": 0.71, "segregation_energy_eV": {"r²SCAN": -1.55, "PBEsol": -1.63, "RPBE": -1.38}, "resistance": {"r²SCAN": {"specific_resistance_fOhm_m2": 0.928, "conductance_per_fOhm_m2": 0.5683, "perfect_crystal's_ballistic_conductance_per_fOhm_m2": {"lower grain": 1.17, "upper grain": 1.24}, "percent_of_channels_reflected": {"lower grain": 51.4, "upper grain": 54.1}, "percent_that_must_reflect_for_want_of_a_channel_at_the_same_wavevector_of_this_cell": {"lower grain": 4.0, "upper grain": 9.0}, "change_in_the_resistance_on_every_other_k_point_percent": 0.0}, "PBEsol": {"specific_resistance_fOhm_m2": 0.885, "conductance_per_fOhm_m2": 0.5922, "perfect_crystal's_ballistic_conductance_per_fOhm_m2": {"lower grain": 1.21, "upper grain": 1.28}, "percent_of_channels_reflected": {"lower grain": 51.2, "upper grain": 53.6}, "percent_that_must_reflect_for_want_of_a_channel_at_the_same_wavevector_of_this_cell": {"lower grain": 4.0, "upper grain": 9.0}, "change_in_the_resistance_on_every_other_k_point_percent": 0.7}, "LAK": {"specific_resistance_fOhm_m2": 0.988, "conductance_per_fOhm_m2": 0.5415, "perfect_crystal's_ballistic_conductance_per_fOhm_m2": {"lower grain": 1.13, "upper grain": 1.2}, "percent_of_channels_reflected": {"lower grain": 52.1, "upper grain": 54.9}, "percent_that_must_reflect_for_want_of_a_channel_at_the_same_wavevector_of_this_cell": {"lower grain": 4.0, "upper grain": 10.0}, "change_in_the_resistance_on_every_other_k_point_percent": 0.4}}, "its_range_across_methods_as_percent_of_their_mean": 11.0, "resistivity_that_one_such_boundary_across_a_line_every_10_nm_would_add_uOhm_cm": {"r²SCAN": 9.28, "PBEsol": 8.85, "LAK": 9.88}, "the_clean_boundary": {"r²SCAN_energy_J_m2": 1.98, "specific_resistance_fOhm_m2": {"r²SCAN": 0.952, "PBEsol": 0.899, "LAK": 1.02}}, "added_resistance": {"fOhm_m2": {"r²SCAN": -0.024, "PBEsol": -0.014, "LAK": -0.037}, "as_percent_of_the_clean": {"r²SCAN": -2.5, "PBEsol": -1.6, "LAK": -3.6}, "agreement": "Every method has the resistance fall.", "fOhm_m2_on_every_other_k_point": {"r²SCAN": -0.025, "PBEsol": -0.005, "LAK": -0.048}}, "the_boundary": {"about": "In r²SCAN, against the perfect crystal with as many atoms. An atom is disturbed if its dozen or so nearest neighbours lie, as a root mean square, over 0.27 Å from their places on either side. Those counts, the distances and the holes are of the host's atoms alone. A guest's neighbours reach to 1.25 times its shortest bond to another element, allowing for the atoms' sizes.", "guests": [{"height_over_the_boundary's_plane_A": 1.1, "neighbours_A": [["Mo", 2.16], ["Mo", 2.22], ["Mo", 2.24], ["Mo", 2.26], ["Mo", 2.28], ["Mo", 2.46], ["Mo", 2.49], ["Mo", 2.57]], "Voronoi_volume_A3": 10.6, "Bader_charge_e": -1.45}], "the_guest_in_the_bulk": {"sort": "an added atom", "neighbours_A": [["Mo", 1.95], ["Mo", 1.95], ["Mo", 2.18], ["Mo", 2.18], ["Mo", 2.18], ["Mo", 2.18]], "Voronoi_volume_A3": 9.2, "Bader_charge_e": -1.56}, "farthest_that_a_host_atom_moved_A": 0.52, "with_the_guests": {"repeat's_area_A2": 141.8, "excess_volume_A3_per_A2": 0.24, "disturbed_atoms_per_nm2": 28.9, "thickness_of_their_layer_A": 5.8, "change_in_pairs_within_3.8_A_per_nm2": {"Mo–Mo": -6.3}, "shortest_distances_A": {"Mo–Mo": {"here": 2.39, "in_the_bulk": 2.73}}, "roomiest_hole's_distance_to_its_atoms_A": {"here": 2.23, "in_the_bulk": 1.76}}, "clean": {"repeat's_area_A2": 141.8, "excess_volume_A3_per_A2": 0.24, "disturbed_atoms_per_nm2": 29.6, "thickness_of_their_layer_A": 5.2, "change_in_pairs_within_3.8_A_per_nm2": {"Mo–Mo": -5.6}, "shortest_distances_A": {"Mo–Mo": {"here": 2.39, "in_the_bulk": 2.73}}, "roomiest_hole's_distance_to_its_atoms_A": {"here": 2.19, "in_the_bulk": 1.76}}}, "structure": {"repeat_in_the_plane_A": [[8.9117, 0.0, 0.0], [2.2279, 15.9106, 0.0]], "lower_crystal": {"fills_the_heights_below_A": -0.11, "vectors_A": [[-4.4558, 0.0, 0.0], [-2.2279, -15.9106, 0.0], [2.2279, 1.5599, 0.2206]], "atoms_A": [["Mo", 7.798, 7.955, 0.0]]}, "atoms_between_A": [["Mo", 3.343, 7.955, 0.0], ["Mo", 7.797, 7.955, 0.0], ["Mo", 5.579, 9.526, 0.23], ["Mo", 10.033, 9.527, 0.232], ["Mo", 3.354, 11.092, 0.457], ["Mo", 7.814, 11.091, 0.46], ["Mo", 5.584, 12.649, 0.699], ["Mo", 10.04, 12.651, 0.7], ["Mo", 7.805, 14.202, 0.916], ["Mo", 3.352, 14.202, 0.916], ["Mo", 10.026, 15.753, 1.119], ["Mo", 5.571, 15.753, 1.12], ["Mo", 1.105, 1.397, 1.311], ["Mo", 5.564, 1.397, 1.315], ["Mo", 3.324, 2.954, 1.517], ["Mo", 7.782, 2.954, 1.518], ["Mo", 5.553, 4.518, 1.74], ["Mo", 1.096, 4.517, 1.743], ["Mo", 3.33, 6.078, 1.957], ["Mo", 7.787, 6.078, 1.958], ["Mo", 1.109, 7.646, 2.182], ["Mo", 5.566, 7.648, 2.187], ["Mo", 3.348, 9.218, 2.404], ["Mo", 7.801, 9.218, 2.406], ["Mo", 5.586, 10.787, 2.659], ["Mo", 10.043, 10.786, 2.66], ["Mo", 3.363, 12.345, 2.921], ["Mo", 7.819, 12.345, 2.921], ["Mo", 10.04, 13.889, 3.15], ["Mo", 5.586, 13.889, 3.155], ["Mo", 3.347, 15.435, 3.358], ["Mo", 7.803, 15.437, 3.359], ["Mo", 3.332, 1.083, 3.527], ["Mo", 7.786, 1.085, 3.535], ["Mo", 5.545, 2.657, 3.714], ["Mo", 1.083, 2.655, 3.718], ["Mo", 3.314, 4.221, 3.934], ["Mo", 7.766, 4.219, 3.938], ["Mo", 5.555, 5.777, 4.176], ["Mo", 1.09, 5.774, 4.181], ["Mo", 3.325, 7.307, 4.342], ["Mo", 7.798, 7.302, 4.348], ["Mo", 10.025, 8.888, 4.56], ["Mo", 5.57, 8.884, 4.568], ["Mo", 3.37, 10.494, 4.821], ["Mo", 7.821, 10.493, 4.821], ["Mo", 5.61, 12.027, 5.151], ["Mo", 10.064, 12.029, 5.152], ["Mo", 3.374, 13.581, 5.425], ["Mo", 7.835, 13.583, 5.426], ["Mo", 5.587, 15.137, 5.624], ["Mo", 10.042, 15.14, 5.624], ["Mo", 1.1, 0.79, 5.728], ["Mo", 5.548, 0.801, 5.738], ["Mo", 3.297, 2.368, 5.867], ["Mo", 7.733, 2.378, 5.899], ["Mo", 5.521, 3.96, 6.113], ["Mo", 1.042, 3.953, 6.122], ["Mo", 3.311, 5.523, 6.399], ["Mo", 7.774, 5.502, 6.443], ["Mo", 3.332, 8.487, 6.534], ["Mo", 7.801, 8.48, 6.54], ["Mo", 5.549, 7.034, 6.725], ["Mo", 1.098, 6.995, 6.81], ["Mo", 10.071, 10.033, 6.977], ["Mo", 5.619, 10.041, 6.986], ["Mo", 7.879, 11.623, 7.358], ["Mo", 3.423, 11.616, 7.361], ["Mo", 5.654, 13.278, 7.692], ["Mo", 10.111, 13.271, 7.697], ["Mo", 3.402, 14.95, 7.908], ["Mo", 7.848, 14.975, 7.908], ["Mo", 7.769, 0.626, 7.93], ["Mo", 3.322, 0.649, 7.951], ["Mo", 1.04, 2.161, 8.005], ["Mo", 5.448, 2.247, 8.058], ["Mo", 3.206, 3.634, 8.182], ["Mo", 7.72, 3.577, 8.309], ["Mo", 5.564, 5.151, 8.639], ["Mo", 1.09, 5.057, 8.736], ["Mo", 7.964, 9.067, 8.849], ["Mo", 3.498, 9.03, 8.853], ["Mo", 7.923, 6.495, 9.288], ["Mo", 10.187, 10.998, 9.308], ["Mo", 5.724, 10.996, 9.315], ["Mo", 3.424, 6.441, 9.381], ["Mo", 7.961, 13.0, 9.661], ["Mo", 3.508, 13.002, 9.664], ["Mo", 10.205, 15.06, 9.988], ["Mo", 5.766, 15.057, 9.99], ["C", 5.963, 3.578, 10.067], ["Mo", 5.751, 8.349, 10.148], ["Mo", 1.28, 8.371, 10.168], ["Mo", 1.407, 1.363, 10.356], ["Mo", 5.943, 1.378, 10.376], ["Mo", 3.783, 3.686, 10.653], ["Mo", 3.534, 10.596, 10.787], ["Mo", 7.987, 10.606, 10.795], ["Mo", 8.062, 3.787, 10.806], ["Mo", 10.237, 12.738, 11.173], ["Mo", 5.772, 12.738, 11.174], ["Mo", 5.799, 5.873, 11.212], ["Mo", 1.335, 5.898, 11.234], ["Mo", 3.574, 14.896, 11.491], ["Mo", 8.027, 14.872, 11.503], ["Mo", 8.005, 8.029, 11.733], ["Mo", 3.564, 8.024, 11.742], ["Mo", 3.613, 1.173, 11.808], ["Mo", 8.086, 1.17, 11.859], ["Mo", 1.402, 3.382, 12.243], ["Mo", 10.239, 10.198, 12.273], ["Mo", 5.781, 10.199, 12.277], ["Mo", 5.856, 3.355, 12.329], ["Mo", 3.598, 5.565, 12.717], ["Mo", 8.019, 12.407, 12.723], ["Mo", 3.562, 12.403, 12.727], ["Mo", 8.045, 5.575, 12.747], ["Mo", 10.264, 14.605, 13.069], ["Mo", 5.803, 14.606, 13.07], ["Mo", 5.8, 7.723, 13.251], ["Mo", 1.347, 7.722, 13.255], ["Mo", 1.366, 0.893, 13.42], ["Mo", 5.821, 0.881, 13.423], ["Mo", 8.024, 9.886, 13.782], ["Mo", 3.568, 9.887, 13.785], ["Mo", 3.583, 3.067, 13.822], ["Mo", 8.065, 3.073, 13.849], ["Mo", 10.255, 12.088, 14.211], ["Mo", 5.798, 12.086, 14.212], ["Mo", 1.364, 5.242, 14.322], ["Mo", 5.808, 5.244, 14.33], ["Mo", 3.581, 14.298, 14.571], ["Mo", 8.037, 14.295, 14.579], ["Mo", 8.029, 7.409, 14.849], ["Mo", 3.575, 7.405, 14.85], ["Mo", 3.592, 0.595, 14.921], ["Mo", 8.049, 0.594, 14.936], ["Mo", 1.345, 9.577, 15.326], ["Mo", 5.79, 9.578, 15.341]], "upper_crystal": {"fills_the_heights_above_A": 15.353, "vectors_A": [[-4.4558, 0.0, 0.0], [2.228, -15.9106, 0.0], [0.0, -6.8634, 0.2206]], "atoms_A": [["Mo", 10.265, 2.745, 15.463]]}}, "run_times": ["relaxations of the guest in the boundary's holes, on the learned potential PET-MAD (276 atoms): 511 s on 32 vCPUs (Intel Xeon).", "r²SCAN relaxation of the boundary with its guest, in our DFT code (276 atoms): 30 s on one H200.", "r²SCAN single points of the grains' perfect crystals, in our DFT code (1 atoms): 9 s on one H200.", "r²SCAN relaxation of the clean boundary, in our DFT code (274 atoms): 12 s on one H200.", "relaxations of the guest in the perfect crystal's holes, on the learned potential PET-MAD (145 atoms): 44 s on 32 vCPUs (AMD EPYC).", "r²SCAN relaxation of the guest in the perfect crystal, in our DFT code, 2 runs (144 to 145 atoms): 14 to 24 s each on one H200.", "r²SCAN single point of the perfect supercell, in our DFT code, 2 runs (144 atoms): 8 to 79 s each on one H200.", "r²SCAN single point of the guest in the perfect crystal, in our DFT code (145 atoms): 89 s on one H200.", "PBEsol relaxation of the bulk, in our DFT code (1 atoms): 7 s on 16 vCPUs (AMD EPYC).", "PBEsol single point of the guest in the perfect crystal, in our DFT code (145 atoms): 55 s on one H200.", "PBEsol single point of the perfect supercell, in our DFT code (144 atoms): 38 s on one H200.", "RPBE relaxation of the bulk, in our DFT code (1 atoms): 9 s on 16 vCPUs (AMD EPYC).", "RPBE single point of the guest in the perfect crystal, in our DFT code (145 atoms): 60 s on one H100.", "RPBE single point of the perfect supercell, in our DFT code (144 atoms): 38 s on one H200.", "r²SCAN single point of the bicrystal with its guests, in our DFT code (276 atoms): 165 s on one H200.", "r²SCAN single points of the grains' perfect crystals, in our DFT code (1 atoms): 15 s on one H100.", "PBEsol single point of the bicrystal with its guests, in our DFT code (276 atoms): 81 s on one H200.", "PBEsol single points of the grains' perfect crystals, in our DFT code (1 atoms): 26 s on one H200.", "RPBE single point of the bicrystal with its guests, in our DFT code (276 atoms): 88 s on one H200.", "RPBE single points of the grains' perfect crystals, in our DFT code (1 atoms): 10 s on one H200.", "r²SCAN single point of the bicrystal, in our DFT code (274 atoms): 152 s on one H200.", "PBEsol single point of the bicrystal, in our DFT code (274 atoms): 77 s on one H200.", "RPBE single point of the bicrystal, in our DFT code (274 atoms): 82 s on one H200.", "r²SCAN transmission in our DFT code, 2 runs (410 to 411 atoms): 478 to 498 s each on one H200.", "PBEsol transmission in our DFT code, 2 runs (410 to 411 atoms): 430 to 440 s each on one H200.", "LAK transmission in our DFT code, 2 runs (410 to 411 atoms): 513 to 536 s each on one H200.", "r²SCAN relaxation of the boundary with its guests taken out again, in our DFT code (274 atoms): 32 s on one H200."]}